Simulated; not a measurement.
{"formula": "Hf2NiPt", "space_group": "Amm2", "property": "optical response and colour of a metal", "method": {"name": "r²SCAN", "program": "dft", "known_error": "In our tests on 21 metals, its reflectance near 633 nm missed the measured one by 4 percentage points in the median, but by 19 to 28 in copper, TiN and AuAl₂, and in an earlier test by 38 in VN."}, "notes": ["The spectrum is that of independent particles, without local fields or spin–orbit coupling. The free electrons' damping isn't calculated, but taken as 0.1 eV. The transitions between bands are smeared by 0.1 eV, and their lifetimes, which would smooth peaks and dips, are left out.", "A reflectance is a flat surface's at normal incidence, and the colour is that of its mirror reflection in daylight. They and ε are means over polarisations. The film is free-standing and has that mean ε, and the sunlight is AM1.5G. The sphere is far smaller than the wavelength, and a value for a range is a mean over photon energy.", "The lowest plasmon is taken as the first energy at which ε₁ rises through zero with an ε₂ under 2, or under 5 if that zero is sharp. The strongest peak of energy loss can lie far higher. Over 8 eV ε₁ often grazes zero, so the plasmon can be many eV wide, and another zero could have counted. Its energy hasn't been tested against measurement."], "values": {"unscreened_plasma_energy_of_free_electrons_eV": 3.89, "least_unscreened_plasma_energy_over_polarisations_eV": 3.52, "polarisation_of_plasmon_and_onset": "along b", "lowest_plasmon_eV": 14.92, "interband_onset_eV": null, "reflectance_percent": {"450 nm": 51, "550 nm": 50, "633 nm": 55, "650 nm": 56}, "permittivity_at_633_nm": {"ε1": -2.2, "ε2": 17}, "interband_ε2": {"0.5 eV": 58, "0.75 eV": 55, "1 eV": 43, "1.25 eV": 34, "1.5 eV": 27, "2 eV": 16, "3 eV": 12, "5 eV": 10}, "plasmonic_quality_−ε1/ε2_at_633_nm": 0.13, "colour_CIELAB": {"L*": 77, "a*": 3, "b*": 1, "C*": 3}, "sunlight_absorbed_by_an_opaque_piece_percent": 42, "daylight_through_a_10_nm_film_percent": 27, "width_of_hyperbolic_range_eV": 0.0, "absorption_of_a_small_sphere_in_water_um2_per_um3": {"400 to 700 nm": 16, "700 to 1350 nm": 4.9}, "mean_interband_ε2_from_800_to_2500_nm": 43}, "structure": {"cell": {"a": 4.154, "b": 3.333, "c": 10.085}, "sites": [["Hf", "2a", 0, 0, 0], ["Hf", "2b", 0.5, 0, 0.2848], ["Ni", "2a", 0, 0, 0.7363], ["Pt", "2b", 0.5, 0, 0.5602]], "relaxed_in": "r²SCAN", "starting_structure": "a calculated one from the Open Quantum Materials Database"}, "ground_state": {"method": "r²SCAN", "program": "dft", "energy_above_hull_meV_per_atom": 20, "magnetic_order": "none"}, "notes_on_the_results": {"notes": ["The free electrons' plasma energy is 3.89 eV (3.5 along a, 4.5 along b and 3.5 along c). The plasmon is given for light polarised along b, where the crystal conducts best. That polarisation's ε₁ first rises through zero at 2.50 eV, but with an ε₂ of 14 that is too damped to count as a plasmon. The lowest zero that is sharp, or has little loss, is the plasmon at 14.92 eV.", "Up to 8 eV, the mean ε₂ of the transitions between bands has a local peak of 11 at 5.4 eV. For light polarised along b, the ε₂ of the transitions between bands is already over 1 at 0.3 eV, the lowest energy that is looked at, so no onset is given. A clear window, in which it stays under 1 just above the plasmon, is looked for only where the plasmon lies under 5 eV.", "At 633 nm, by axis, ε is 3.9 + 17i along a, −11 + 18i along b and 0.74 + 16i along c. Depending on the polarisation, it reflects 48% along a, 67% along b and 49% along c, a contrast of 19 points.", "The absorption of a small sphere of it in water has no strong, clear peak between 0.5 and 5 eV, but rises to 40 μm² per μm³ by 5 eV. The sphere's plasmon needs ε₁ near −3.5 and a small ε₂.", "From 2.54 eV to 4.81 eV, ε₁ is negative for one polarisation and positive for another, and that is the widest of several such stretches. But to count as hyperbolic it has to be larger in size than ε₂ in both, and no such range is 0.05 eV wide. Within that stretch it comes nearest at 3.04 eV, where ε is 3.5 + 13i along a, −3.1 + 11i along b and −0.24 + 9.9i along c.", "The remaining notes are on the crystal's structure and ground state.", "Another structure of this formula, one from Alexandria in space group P2_1/m, lies 14 meV per atom below the crystal."]}, "run_times": {"this_property": ["r²SCAN single point with independent-particle optics (4 atoms, 864 k-points, 432-point k-mesh for the optics, 87 bands, k·p interpolation between the k-points): 59 s on 4 vCPUs (AMD EPYC)."]}}